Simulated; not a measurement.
{"formula": "BaV13O18", "space_group": "P1", "property": "magnetic ordering temperature, exchange couplings and magnons", "method": {"name": "r²SCAN linear response, with a classical Monte Carlo", "program": "The DFT code and UppASD 6.0.2"}, "notes": ["These values belong to the calculated collinear order, which may well not be the real one, and another order would have others.", "The spins are turned slightly, with all the electrons free to relax, and the energy is mapped on E = −Σ J e·e over pairs of unit vectors, so a positive J favours parallel spins.", "The response leaves out the U with which the crystal was relaxed.", "The model leaves out anisotropy, which can hold a collinear order against a small gain.", "The Curie–Weiss temperature is much rougher than an ordering temperature, and can have the wrong sign where couplings compete.", "A coupling's neighbours are the number of such pairs that an atom of its first site has, on average.", "An element's sites are numbered as they come in the structure.", "The remaining notes are on the crystal's structure and ground state.", "In our tests on oxides, the gap in r²SCAN with a U missed measured ones by 0.5 eV on average, and was about as often too wide as too narrow.", "r²SCAN+U can choose the wrong magnetic order, or give one to a crystal that really has none.", "With a U, an order of the d orbitals can distort a crystal far more than it really does."], "caution": "Some of these results are doubtful; see the notes after them.", "values": {"curie_temperature_K": null, "mean_field_temperature_K": null, "curie_weiss_temperature_K": -670, "model_keeps_the_order": false, "magnon_bandwidth_meV": null, "mean_spins_with_what_they_induce_μB": {"V7": 2.27, "V1": 2.24, "V13": 2.17, "V12": 2.38, "V2": 2.14, "V8": 2.29, "V6": 2.32, "V9": 2.26, "V5": 2.02, "V10": 2.04, "V4": 2.24, "V3": 1.92, "V11": 1.88}, "chief_couplings": [{"pair": "V8–V6", "distance_Å": 2.75, "neighbours": 1, "spins": "parallel", "J_meV": 3.6}, {"pair": "V1–V13", "distance_Å": 2.77, "neighbours": 1, "spins": "parallel", "J_meV": 36.8}, {"pair": "V2–V4", "distance_Å": 2.79, "neighbours": 1, "spins": "parallel", "J_meV": 25.2}, {"pair": "V7–V9", "distance_Å": 2.79, "neighbours": 1, "spins": "parallel", "J_meV": 11.5}, {"pair": "V12–V2", "distance_Å": 2.84, "neighbours": 1, "spins": "opposed", "J_meV": -96.8}, {"pair": "V6–V3", "distance_Å": 2.85, "neighbours": 1, "spins": "opposed", "J_meV": -67.1}, {"pair": "V2–V10", "distance_Å": 2.88, "neighbours": 1, "spins": "opposed", "J_meV": -60.9}, {"pair": "V8–V11", "distance_Å": 2.89, "neighbours": 1, "spins": "opposed", "J_meV": -57.8}, {"pair": "V9–V4", "distance_Å": 2.89, "neighbours": 1, "spins": "opposed", "J_meV": -67.0}, {"pair": "V1–V5", "distance_Å": 2.9, "neighbours": 1, "spins": "opposed", "J_meV": -44.3}, {"pair": "V13–V9", "distance_Å": 2.91, "neighbours": 1, "spins": "opposed", "J_meV": -44.9}, {"pair": "V9–V11", "distance_Å": 2.92, "neighbours": 1, "spins": "opposed", "J_meV": -53.4}, {"pair": "V5–V3", "distance_Å": 2.94, "neighbours": 1, "spins": "opposed", "J_meV": -32.5}, {"pair": "V10–V4", "distance_Å": 2.97, "neighbours": 1, "spins": "opposed", "J_meV": -29.3}, {"pair": "V12–V11", "distance_Å": 3.02, "neighbours": 1, "spins": "opposed", "J_meV": -30.1}, {"pair": "V7–V2", "distance_Å": 4.01, "neighbours": 1, "spins": "opposed", "J_meV": -49.0}, {"pair": "V12–V4", "distance_Å": 2.9, "neighbours": 1, "spins": "opposed", "J_meV": -47.8}]}, "structure": {"cell": {"a": 7.205, "b": 7.786, "c": 7.819, "alpha": 110.62, "beta": 107.99, "gamma": 107.72}, "sites": [["Ba", "1a", 0, 0, 0], ["V", "1a", 0.0744, 0.5134, 0.1891], ["V", "1a", 0.1263, 0.19, 0.6779], ["V", "1a", 0.2405, 0.5766, 0.6335], ["V", "1a", 0.3342, 0.9506, 0.573], ["V", "1a", 0.4002, 0.6309, 0.0528], ["V", "1a", 0.4379, 0.3215, 0.5112], ["V", "1a", 0.4988, 0.0067, 0.9941], ["V", "1a", 0.5608, 0.6785, 0.4842], ["V", "1a", 0.6001, 0.3535, 0.9405], ["V", "1a", 0.6676, 0.0575, 0.4292], ["V", "1a", 0.7667, 0.4245, 0.3627], ["V", "1a", 0.8732, 0.802, 0.3085], ["V", "1a", 0.9227, 0.4863, 0.8046], ["O", "1a", 0.0508, 0.669, 0.4512], ["O", "1a", 0.114, 0.3774, 0.9379], ["O", "1a", 0.1626, 0.0625, 0.4214], ["O", "1a", 0.2259, 0.7314, 0.8948], ["O", "1a", 0.2605, 0.4352, 0.3748], ["O", "1a", 0.3096, 0.0967, 0.835], ["O", "1a", 0.3832, 0.7844, 0.3257], ["O", "1a", 0.4084, 0.4561, 0.7835], ["O", "1a", 0.499, 0.8293, 0.7221], ["O", "1a", 0.5027, 0.1727, 0.2737], ["O", "1a", 0.5881, 0.5374, 0.2092], ["O", "1a", 0.6195, 0.2157, 0.667], ["O", "1a", 0.665, 0.8994, 0.1631], ["O", "1a", 0.742, 0.5654, 0.6185], ["O", "1a", 0.7855, 0.2624, 0.1064], ["O", "1a", 0.8269, 0.9375, 0.566], ["O", "1a", 0.8819, 0.6208, 0.0478], ["O", "1a", 0.9561, 0.3322, 0.5469]], "relaxed_in": "r²SCAN+U (U = 1 eV on V)", "starting_structure": "a measured one from the Crystallography Open Database"}, "ground_state": {"method": "r²SCAN+U", "program": "dft", "energy_above_hull_meV_per_atom": 2, "magnetic_order": "ferrimagnetic", "kind_of_order_is_decided_in_this_method": false}, "notes_on_the_results": {"notes": ["In this calculation it is an insulator, with a gap of 0.23 eV. That is judged on a k-mesh, between whose points so narrow a gap may close.", "All of one atom's couplings add up to: V7 +81.0, V1 +184, V13 +151, V12 +199, V2 +266, V8 +31.9, V6 +76.8, V9 +188, V5 +51.2, V10 +154, V4 +192, V3 +30.5, V11 +124 meV. In such a sum each counts as positive where it favours this order. The model fades them out between 7 and 14 Å, and each sum is of the faded ones, though the chief couplings are given whole. Couplings that aren't listed change these sums markedly. In the model, parallel spins lie 153 meV per spin above this order, with the structure held.", "Cooled in UppASD, the model ends in a spiral or canted state, 11 meV per spin below this order. That gain is 13.7% of the cooled state's energy. In that state the V3–V11 pairs at 2.97 Å that are parallel in this order have a mean cosine of −0.93, and the V7–V6 pairs at 4.16 Å that are parallel in this order have a mean cosine of −0.97.", "In a classical Monte Carlo (UppASD) the cooled state orders at 170 K, against 732 K in mean field. Since that state isn't the collinear order that was calculated, neither of its temperatures is given as a value. Couplings from small turns may not hold so far from the calculated order, so they suggest only that turning some spins would lower it. In a ferrimagnet the Curie–Weiss temperature describes only the susceptibility far above the transition, and says little about the transition itself.", "The response is on a k-mesh of 100 points, with a smearing of 0.05 eV.", "With the same couplings, quantum spins that all had one S would have mean-field and Curie–Weiss temperatures (S + 1)/S times as large as these classical ones. But the model's moments differ in size, and if the real spins do too, no such factor holds.", "The remaining notes are on the crystal's structure and ground state.", "Its volume ends 7% larger than in the measured structure from which it began, which is beyond the usual error.", "The crystal's relaxation began in space group R-3 with 32 atoms in the primitive cell, and didn't keep that symmetry.", "The magnetic order is undecided, since the runs disagree on how the lowest states rank."]}, "run_times": {"this_property": ["r²SCAN single point (32 atoms, 48 k-points, spin-polarised, light settings): 43 s on 16 vCPUs (AMD EPYC).", "r²SCAN single point with exchange couplings (32 atoms, 100 k-points, spin-polarised): 29 min on 16 vCPUs (Intel Xeon).", "UppASD, classical Heisenberg Monte Carlo temperature scan with the model's ground state (13 spins and 2,772 couplings per cell, supercells of some thousands of spins): 7.7 min on 2 vCPUs (AMD EPYC).", "Together these used 8.3 vCPU-hours."]}}